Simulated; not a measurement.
{"formula": "LaYCu2O2S2", "space_group": "P4mm", "property": "relaxed structure and formation energy", "method": {"name": "r²SCAN", "program": "dft", "known_error": "On compounds other than oxides and halides in our tests, it missed measured formation enthalpies by 0.06 eV per atom and volumes by 1.6% on average. Its competing phases and elements may have used one too. Put on one zero, their energies agreed within 0.13 meV per atom in nine of ten, but about one magnetic run in fifty ended in another state."}, "notes": ["A learned potential took the relaxation's first steps, and DFT finished it. No distortion of lower symmetry was looked for, except any that an order of spins or orbitals brings, so the crystal may be unstable against one.", "The hull is built from a list of measured and predicted phases of these elements, in the same method. Most of those were relaxed by a learned potential and then loosely by DFT, which in a few left the potential's cell as it was.", "In our tests the cohesive energies of 22 transition metals missed by 0.4 eV per atom on average, and a compound carries its elements' errors in proportion.", "A label such as S1 counts that element's sites, in the structure's order.", "Our list of phases has no other structure of this formula, so none was compared.", "r²SCAN binds monovalent Cu in oxides too weakly against divalent Cu and the metal, by about 0.1 eV for each Cu atom in our test against measurement. So it makes Cu₂O unstable against CuO and Cu, though the real one is stable.", "r²SCAN puts Cu's and Ag's filled d levels too high, so such a compound's gap is typically 0.6 to 1.1 eV too narrow, and can close."], "values": {"formation_energy_eV_per_atom": -2.245, "energy_above_hull_meV_per_atom": 29, "cohesive_energy_eV_per_atom": 5.67, "band_gap_eV": 1.93, "gap_is_direct": true, "least_direct_gap_eV": 1.93, "density_g_per_cm3": 5.84, "volume_Å3_per_atom": 16.02, "magnetic_order": "none", "dimensions_of_bonding": 3, "is_polar": true, "nearest_neighbours_Å": {"Y–O": 2.23, "La–O": 2.36, "Cu–S": 2.37}, "neighbours": {"La": "4 O at 2.36 Å and 4 S at 3.19 Å", "Y": "4 O at 2.23 Å and 4 S at 3.20 Å", "Cu": "4 S (2 at 2.37 and 2 at 2.42 Å) and 4 Cu at 2.76 Å [CuS₄ tetrahedron]", "O": "2 Y at 2.23 Å and 2 La at 2.36 Å", "S1": "4 Cu at 2.37 Å and 4 Y at 3.20 Å", "S2": "4 Cu at 2.42 Å and 4 La at 3.19 Å"}, "shortest_distances_of_other_pairs_Å": {"Y–Cu": 3.56, "La–Cu": 3.62, "La–Y": 3.66, "La–La": 3.9, "Y–Y": 3.9}, "lowest_mixture_of_other_formulas": [{"formula": "LaCuOS", "space_group": "P4/nmm", "share_of_atoms": 0.5, "formation_energy_eV_per_atom": -2.268, "structure_is_from": "the Materials Project"}, {"formula": "Y2O2S", "space_group": "P-3m1", "share_of_atoms": 0.312, "formation_energy_eV_per_atom": -3.516, "structure_is_from": "the Materials Project"}, {"formula": "Cu3S2", "space_group": "P-42_1m", "share_of_atoms": 0.156, "formation_energy_eV_per_atom": -0.267, "structure_is_by_analogy": true}, {"formula": "Cu", "share_of_atoms": 0.031}], "energy_above_that_mixture_meV_per_atom": 29}, "structure": {"cell": {"a": 3.898, "c": 8.435}, "sites": [["La", "1a", 0, 0, 0], ["Y", "1b", 0.5, 0.5, 0.285], ["Cu", "2c", 0.5, 0, 0.6387], ["O", "2c", 0.5, 0, 0.1568], ["S", "1a", 0, 0, 0.4778], ["S", "1b", 0.5, 0.5, 0.8089]], "relaxed_in": "r²SCAN", "before_relaxation": {"source": "a calculated one from the Open Quantum Materials Database", "space_group": "P4mm", "cell": {"a": 3.908, "c": 8.434}, "sites": [["La", "1a", 0, 0, 0], ["Y", "1b", 0.5, 0.5, 0.2862], ["Cu", "2c", 0.5, 0, 0.6435], ["O", "2c", 0.5, 0, 0.1554], ["S", "1a", 0, 0, 0.4787], ["S", "1b", 0.5, 0.5, 0.8126]]}}, "notes_on_the_results": {"notes": ["Through its 4 O and 4 S, La shares faces with 4 La, edges with 4 Y and 4 Cu, and corners with 4 La and 8 Cu. Through its 4 O and 4 S, Y shares faces with 4 Y, edges with 4 La and 4 Cu, and corners with 4 Y and 8 Cu. Through its 4 S, Cu shares edges with 2 La, 2 Y and 4 Cu, and corners with 4 La, 4 Y and 4 Cu (Cu–S–Cu 107 to 110°).", "The formation energy is relative to double hcp La, hcp Y (ferromagnetic in r²SCAN, unlike the real metal; the moments lower that metal by about 40 meV per Y atom), fcc Cu, O₂ molecules and orthorhombic S₈.", "No moments survive from a start with parallel spins.", "The band gap is direct, at Γ."]}, "run_times": {"relaxation_and_ground_state": ["The learned potential PET-MAD, first guess at the structure, which DFT may not use (8 atoms): 9 s on 4 vCPUs (Intel Xeon).", "r²SCAN single point, 2 runs (8 atoms): 10 s (72 k-points, spin-polarised) and 16 s (294 k-points) on 4 vCPUs (AMD EPYC).", "r²SCAN relaxation (8 atoms, 72 k-points, 5 steps): 16 s on 4 vCPUs (AMD EPYC).", "r²SCAN single point with band energies, 2 runs (8 atoms, 64 k-points): 7 s (bands at 3 k-points) and 13 s (bands at 63 k-points) on 4 vCPUs (AMD EPYC).", "Together these used 4.7 vCPU-minutes."]}}